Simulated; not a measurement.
{"material": "Pt(001) on Ga₂O₃(100) (β-gallia structure)", "family": "metal films on oxides and halides", "design": {"metal": "Pt(001)", "substrate": "Ga2O3(100)"}, "interface": "Pt(001) on Ga₂O₃(100) (β-gallia structure)", "metal_structure": "fcc", "model": "A clean film on a clean face, at 0 K. It is strained to a common cell with at least six of its atoms to a layer, and never to a smaller one or a multiple of that, even where the two lattices match, so it usually meets the face at many different sites. The work of adhesion is the work to part them, or twice the metal's surface energy if that is less. The contact angle follows from it by the Young–Dupré equation.", "method": "r²SCAN+rVV10 with PAW at 450 eV, in the DFT code. The learned potential PET-MAD searched for the face's reconstruction and the film's placing, and DFT relaxed the lowest that it found, with the ceramic's lower half held and the film's outer layers rigid. There is no dipole correction. Each material's crystal and surface energy, and an insulator's band edges, were calculated once beforehand, and aren't among this design's timed runs.", "check_against_measurements": {"summary": "The work of adhesion was compared with published wetting, mostly read at second hand (Harding 1970, Ogino 1973, Li 1992, Gladkikh 2015, and others). Nearly all is of liquid drops, whose works were divided by 0.78, the median ratio of the liquids' measured tensions to the calculated surface energies. On 46 pairs, changes were 0.73 J/m² off, against 0.84 for predicting none, but changes of substrate alone were no better than predicting none, and Fe, Co and Ni on silica came out about 1 J/m² too low. So the least change is supported only for a change of metal. A single contact angle, fitted to all pairs, does better, at 0.60. Pairs that reacted in the laboratory were left out, though some are allowed here, such as Ti on MgO. The angle was not scored, and the height and the barrier are unchecked. Three pairs that were found later, on Y₂O₃ and BaTiO₃, were missed by 0.4 to 0.6 J/m², and leave those figures nearly as they are. Only 16 of the listed crystals were compared, so the rest are unchecked, as are films of Sb, Bi and compounds.", "properties": {"work of adhesion": {"bar": "missed, with an error in a change of 0.73 J/m² where at most 0.45 was allowed, and 73% of signs right where 80% were needed", "least_change_taken_as_resolved": "0.8 J/m²"}}, "failed": {"a work of adhesion's change between two substrates": "an error in a change of 0.68 J/m², against a bar of 0.45 and 0.60 for predicting no change"}}, "work_of_adhesion_J_per_m2": 0.96, "work_to_part_J_per_m2": 0.96, "work_to_part_before_sides_relax_J_per_m2": 1.28, "work_to_part_by_PET_MAD_J_per_m2": 0.46, "given_back_as_sides_relax_J_per_m2": {"film": 0.08, "ceramic": 0.24}, "contact_angle_degrees": 128, "metal_surface_energy_J_per_m2": 2.5, "ceramic_surface_energy_mean_of_both_faces_J_per_m2": 0.88, "first_layer_above_highest_ceramic_atom_angstrom": 2.29, "first_layer_to_nearest_ceramic_atom": {"Pt–O": {"least_angstrom": 2.32, "mean_angstrom": 2.69, "film_atoms": 9, "film_atoms_near_the_least": 4, "near_means_within_angstrom": 0.35}, "Pt–Ga": {"least_angstrom": 2.49, "mean_angstrom": 3.06, "film_atoms": 9, "film_atoms_near_the_least": 3, "near_means_within_angstrom": 0.35}}, "in_the_top_angstrom_of_a_cell_of_the_bare_face": "2 O and 2 Ga", "area_angstrom2": 70.3, "film_principal_strains": [0.0299, -0.016], "angle_as_laid_between_film_shortest_in_plane_bond_and_face_shortest_repeat_degrees": 43.7, "k_mesh": [3, 3, 1], "electron_barrier_with_HSE06_edges_eV": 1.15, "ceramic_HSE06_gap_on_its_mesh_eV": 4.26, "barrier_range_over_the_middle_atoms_eV": 0.58, "barrier_definition": "The bulk's HSE06 conduction edge, lined up on the electrostatic potential at the slab's middle atoms, less the slab's r²SCAN+rVV10 Fermi level. The range is the span of those atoms' line-ups. That span is between single sites of a thin, relaxed slab, and isn't the mean's error. In 173 test designs the innermost atoms alone moved the mean by at most about 0.25 eV.", "bulk_HSE06_and_r2SCAN_edges_seconds_on_16_CPUs": 66, "crystals": ["Ga₂O₃ is indexed in C2/m, with a = 12.210 Å, b = 3.032 Å, c = 5.794 Å, β = 103.8°, as DFT relaxed it."], "structure_relaxed_by_PET_MAD": {"cell_angstrom": [[6.065, 5.794, 0.0], [-6.065, 5.794, 0.0], [0.0, 0.0, 29.287]], "elements": ["O", "O", "O", "O", "O", "O", "O", "O", "Ga", "Ga", "Ga", "Ga", "Ga", "Ga", "Ga", "Ga", "O", "O", "O", "O", "O", "O", "O", "O", "Ga", "Ga", "Ga", "Ga", "Ga", "Ga", "Ga", "Ga", "O", "O", "O", "O", "O", "O", "O", "O", "O", "O", "O", "O", "O", "O", "O", "O", "Ga", "Ga", "Ga", "Ga", "Ga", "Ga", "Ga", "Ga", "O", "O", "O", "O", "O", "O", "O", "O", "Ga", "Ga", "Ga", "Ga", "Ga", "Ga", "Ga", "Ga", "O", "O", "O", "O", "O", "O", "O", "O", "Pt", "Pt", "Pt", "Pt", "Pt", "Pt", "Pt", "Pt", "Pt", "Pt", "Pt", "Pt", "Pt", "Pt", "Pt", "Pt", "Pt", "Pt", "Pt", "Pt", "Pt", "Pt", "Pt", "Pt", "Pt", "Pt", "Pt", "Pt", "Pt", "Pt", "Pt", "Pt", "Pt", "Pt", "Pt", "Pt"], "positions_angstrom": [[3.031, 5.622, 5.5], [-0.001, 5.622, 5.5], [-0.001, 11.416, 5.5], [-3.034, 5.622, 5.5], [3.034, 3.113, 5.521], [0.002, 3.113, 5.521], [0.002, 8.907, 5.521], [-3.031, 3.113, 5.521], [4.548, 4.37, 5.765], [1.515, 4.37, 5.765], [-4.549, 4.37, 5.765], [-1.517, 4.37, 5.765], [-3.031, 7.26, 6.404], [0.001, 1.465, 6.404], [0.001, 7.26, 6.404], [3.033, 7.26, 6.404], [-1.515, 7.25, 7.475], [1.517, 1.456, 7.475], [1.517, 7.25, 7.475], [-1.515, 1.456, 7.475], [4.549, 4.403, 7.658], [1.517, 4.403, 7.658], [-4.548, 4.403, 7.658], [-1.515, 4.403, 7.658], [3.033, 4.366, 8.669], [0.001, 4.366, 8.669], [0.001, 10.16, 8.669], [-3.032, 4.366, 8.669], [-1.516, 7.35, 9.451], [1.516, 1.556, 9.451], [1.516, 7.35, 9.451], [-1.516, 1.556, 9.451], [-3.032, 8.558, 9.529], [0.0, 2.764, 9.529], [-0.0, 8.558, 9.529], [3.032, 8.558, 9.529], [-3.032, 5.952, 9.618], [-0.0, 0.158, 9.618], [-0.0, 5.952, 9.618], [3.032, 5.952, 9.618], [-1.502, 7.114, 11.466], [-4.558, 7.114, 11.465], [1.531, 7.144, 11.484], [4.537, 7.143, 11.484], [4.559, 4.545, 11.551], [1.51, 4.545, 11.55], [-4.536, 4.512, 11.57], [-1.525, 4.513, 11.57], [3.034, 5.75, 11.614], [-0.006, 5.738, 11.612], [0.009, 11.532, 11.612], [-3.031, 5.728, 11.614], [-1.473, 8.72, 12.393], [1.482, 2.926, 12.392], [1.552, 8.716, 12.476], [-1.546, 2.921, 12.474], [-3.028, 8.681, 13.357], [-0.012, 2.9, 13.486], [0.019, 8.696, 13.491], [3.036, 8.706, 13.615], [-3.028, 5.771, 13.584], [0.007, 0.054, 13.57], [0.0, 5.849, 13.569], [3.036, 5.924, 13.575], [-1.51, 5.831, 14.605], [-4.547, 5.83, 14.604], [1.517, 5.83, 14.594], [4.555, 5.829, 14.595], [3.036, 2.927, 15.244], [0.076, 2.928, 15.417], [-0.066, 8.722, 15.422], [-3.03, 2.924, 15.564], [-1.569, 9.995, 15.441], [1.574, 4.2, 15.436], [1.444, 10.047, 15.632], [-1.432, 4.253, 15.632], [-1.567, 7.449, 15.476], [1.575, 1.656, 15.471], [1.444, 7.392, 15.644], [-1.433, 1.598, 15.644], [-1.063, 16.506, 17.777], [0.918, 14.515, 17.981], [-3.016, 18.445, 17.96], [-3.018, 14.516, 18.067], [-1.069, 12.526, 17.782], [-4.979, 16.508, 17.776], [1.095, 18.317, 17.782], [3.049, 16.37, 17.954], [-0.886, 20.308, 17.987], [-0.971, 18.318, 19.808], [1.02, 16.494, 19.808], [3.056, 14.512, 19.916], [-3.01, 16.47, 19.894], [-0.985, 14.512, 19.893], [1.019, 12.527, 19.808], [-5.037, 14.512, 19.892], [-3.01, 12.554, 19.893], [-0.973, 10.704, 19.808], [-0.979, 16.443, 21.824], [1.042, 14.511, 21.824], [-3.001, 18.374, 21.824], [-3.001, 14.511, 21.824], [-0.979, 12.58, 21.824], [-5.022, 16.443, 21.824], [1.042, 18.374, 21.824], [3.064, 16.443, 21.824], [-0.979, 20.305, 21.824], [-0.979, 18.374, 23.787], [1.042, 16.443, 23.787], [3.064, 14.511, 23.787], [-3.001, 16.443, 23.787], [-0.979, 14.511, 23.787], [1.042, 12.58, 23.787], [-5.022, 14.511, 23.787], [-3.001, 12.58, 23.787], [-0.979, 10.648, 23.787]]}, "structure_relaxed_by_DFT": {"cell_angstrom": [[6.065, 5.794, 0.0], [-6.065, 5.794, 0.0], [0.0, 0.0, 29.287]], "elements": ["O", "O", "O", "O", "O", "O", "O", "O", "Ga", "Ga", "Ga", "Ga", "Ga", "Ga", "Ga", "Ga", "O", "O", "O", "O", "O", "O", "O", "O", "Ga", "Ga", "Ga", "Ga", "Ga", "Ga", "Ga", "Ga", "O", "O", "O", "O", "O", "O", "O", "O", "O", "O", "O", "O", "O", "O", "O", "O", "Ga", "Ga", "Ga", "Ga", "Ga", "Ga", "Ga", "Ga", "O", "O", "O", "O", "O", "O", "O", "O", "Ga", "Ga", "Ga", "Ga", "Ga", "Ga", "Ga", "Ga", "O", "O", "O", "O", "O", "O", "O", "O", "Pt", "Pt", "Pt", "Pt", "Pt", "Pt", "Pt", "Pt", "Pt", "Pt", "Pt", "Pt", "Pt", "Pt", "Pt", "Pt", "Pt", "Pt", "Pt", "Pt", "Pt", "Pt", "Pt", "Pt", "Pt", "Pt", "Pt", "Pt", "Pt", "Pt", "Pt", "Pt", "Pt", "Pt", "Pt", "Pt"], "positions_angstrom": [[3.031, 5.622, 5.5], [-0.001, 5.622, 5.5], [-0.001, 11.416, 5.5], [-3.034, 5.622, 5.5], [3.034, 3.113, 5.521], [0.002, 3.113, 5.521], [0.002, 8.907, 5.521], [-3.031, 3.113, 5.521], [4.548, 4.37, 5.765], [1.515, 4.37, 5.765], [-4.549, 4.37, 5.765], [-1.517, 4.37, 5.765], [-3.031, 7.26, 6.404], [0.001, 1.465, 6.404], [0.001, 7.26, 6.404], [3.033, 7.26, 6.404], [-1.515, 7.25, 7.475], [1.517, 1.456, 7.475], [1.517, 7.25, 7.475], [-1.515, 1.456, 7.475], [4.549, 4.403, 7.658], [1.517, 4.403, 7.658], [-4.548, 4.403, 7.658], [-1.515, 4.403, 7.658], [3.033, 4.366, 8.669], [0.001, 4.366, 8.669], [0.001, 10.16, 8.669], [-3.032, 4.366, 8.669], [-1.516, 7.35, 9.451], [1.516, 1.556, 9.451], [1.516, 7.35, 9.451], [-1.516, 1.556, 9.451], [-3.032, 8.558, 9.529], [0.0, 2.764, 9.529], [0.0, 8.558, 9.529], [3.032, 8.558, 9.529], [-3.032, 5.952, 9.618], [0.0, 0.158, 9.618], [0.0, 5.952, 9.618], [3.032, 5.952, 9.618], [-1.504, 7.111, 11.444], [-4.559, 7.111, 11.444], [1.527, 7.14, 11.461], [4.538, 7.139, 11.461], [4.558, 4.535, 11.516], [1.507, 4.536, 11.516], [-4.539, 4.504, 11.541], [-1.525, 4.505, 11.54], [3.033, 5.739, 11.61], [-0.007, 5.729, 11.608], [0.007, 11.523, 11.608], [-3.032, 5.72, 11.611], [-1.475, 8.718, 12.382], [1.477, 2.924, 12.381], [1.545, 8.712, 12.466], [-1.545, 2.918, 12.464], [-3.032, 8.682, 13.328], [-0.013, 2.898, 13.463], [0.014, 8.692, 13.468], [3.033, 8.699, 13.575], [-3.032, 5.772, 13.548], [0.003, 0.046, 13.538], [-0.002, 5.843, 13.538], [3.033, 5.909, 13.54], [-1.513, 5.819, 14.575], [-4.55, 5.819, 14.575], [1.514, 5.828, 14.568], [4.552, 5.828, 14.568], [3.032, 2.921, 15.219], [0.073, 2.922, 15.41], [-0.072, 8.716, 15.416], [-3.03, 2.922, 15.538], [-1.575, 9.989, 15.391], [1.575, 4.194, 15.388], [1.446, 10.035, 15.576], [-1.441, 4.24, 15.573], [-1.576, 7.441, 15.425], [1.576, 1.648, 15.422], [1.445, 7.393, 15.592], [-1.439, 1.599, 15.59], [-1.05, 16.465, 17.792], [0.944, 14.51, 17.926], [-3.015, 18.416, 17.94], [-3.018, 14.509, 18.032], [-1.053, 12.548, 17.789], [-4.986, 16.466, 17.79], [1.082, 18.342, 17.787], [3.049, 16.388, 17.938], [-0.912, 20.304, 17.931], [-0.968, 18.337, 19.789], [1.006, 16.473, 19.787], [3.051, 14.508, 19.851], [-3.015, 16.47, 19.848], [-0.984, 14.508, 19.843], [1.006, 12.545, 19.787], [-5.045, 14.508, 19.843], [-3.015, 12.546, 19.847], [-0.969, 10.681, 19.788], [-0.991, 16.44, 21.738], [1.031, 14.508, 21.738], [-3.012, 18.371, 21.738], [-3.012, 14.508, 21.738], [-0.991, 12.577, 21.738], [-5.034, 16.44, 21.738], [1.031, 18.371, 21.738], [3.052, 16.44, 21.738], [-0.991, 20.302, 21.738], [-0.991, 18.371, 23.701], [1.031, 16.44, 23.701], [3.052, 14.508, 23.701], [-3.012, 16.44, 23.701], [-0.991, 14.508, 23.701], [1.031, 12.577, 23.701], [-5.034, 14.508, 23.701], [-3.012, 12.577, 23.701], [-0.991, 10.646, 23.701]]}, "run_times": ["search of a film's placings with PET-MAD (116 atoms): 77 s on 16 vCPUs (AMD EPYC).", "r²SCAN+rVV10 relaxation of a slab, 5 runs (36 to 116 atoms): 50 to 374 s each on 16 vCPUs (AMD EPYC, Intel Xeon).", "r²SCAN+rVV10 levels of a slab (116 atoms): 85 s on 16 vCPUs (AMD EPYC)."]}